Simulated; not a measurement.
{"formula": "LaNb3O9", "space_group": "C2/m", "property": "elastic stiffness", "method": {"name": "r²SCAN, from the stresses under small strains with the atoms relaxed, at 0 K", "program": "dft", "known_error": "In our tests of r²SCAN on semiconductors and insulators without moments, the bulk modulus was typically 6% from the measured one (167 crystals), and the shear modulus 4%, mostly too high (57)."}, "notes": ["The remaining notes are on the crystal's structure and ground state.", "The gap in r²SCAN is typically 20 to 30% too narrow, by our tests."], "caution": "Some of these results are doubtful; see the notes after them.", "values": {"bulk_modulus_GPa": null, "shear_modulus_GPa": null, "young_modulus_GPa": null, "poisson_ratio": null, "elastically_stable": null, "elastic_constants_GPa": null, "density_g_per_cm3": 5.07}, "structure": {"cell": {"a": 16.696, "b": 5.537, "c": 9.747, "beta": 125.32}, "sites": [["La", "4i", 0.1695, 0, 0.0001], ["Nb", "4i", 0.0885, 0, 0.2489], ["Nb", "4i", 0.2412, 0, 0.7294], ["Nb", "4i", 0.4287, 0, 0.2601], ["O", "2a", 0, 0, 0], ["O", "2d", 0, 0.5, 0.5], ["O", "4i", 0.166, 0, 0.4947], ["O", "4i", 0.324, 0, 0.0041], ["O", "8j", 0.0093, 0.2386, 0.7679], ["O", "8j", 0.1641, 0.2432, 0.2298], ["O", "8j", 0.1734, 0.2488, 0.768]], "relaxed_in": "r²SCAN", "starting_structure": "a calculated one from the Materials Project"}, "ground_state": {"method": "r²SCAN", "program": "dft", "energy_above_hull_meV_per_atom": 26, "magnetic_order": "none"}, "notes_on_the_results": {"notes": ["A strain of about 1% moves atoms by up to 0.17 Å, too far for the stresses to be taken as linear in it, so there are no reliable elastic constants. The crystal is very soft along that motion, or unstable. Atoms of the site O4, counting that element's sites in the structure's order, move furthest, one of them roughly along b, under the strain ε₂ = +1%, ε₄ = −1.5% (x along a and y in the plane of a and b).", "A linear fit to the stresses all the same gives, in GPa, C₁₁ = 280, C₁₂ = 126, C₁₃ = 106, C₂₂ = 267, C₂₃ = 133, C₃₃ = 344, C₄₄ = 49.6, C₅₅ = 47.4, C₆₆ = 56.4, C₁₅ = 5.6, C₂₅ = 5.3, C₃₅ = −2.7, C₄₆ = 16.4 (atoms relaxed under strains of about 1%, x along a and y in the plane of a and b). Hill's mean of those gives a bulk modulus of 179 GPa and a shear modulus of 61.6 GPa. These numbers may be far off, and don't count as results.", "The remaining notes are on the crystal's structure and ground state.", "The crystal lies 26 meV per atom above another structure of this formula, one from Alexandria in space group P2_1/m."]}, "run_times": {"this_property": ["r²SCAN relaxation in a fixed cell for the elastic constants, 5 runs (26 atoms, 60 k-points): from 57 s (8 steps) to 7.1 min (9 steps) on 4 vCPUs, summing to 14 min.", "r²SCAN relaxation in a fixed cell for the elastic constants (26 atoms, 60 k-points, 7 steps): 19 s on 16 vCPUs (AMD EPYC).", "r²SCAN relaxation in a fixed cell for the elastic constants, 2 runs (26 atoms, 60 k-points): 4 s (8 steps) and 5 s (9 steps) on one H100 GPU.", "Together these used 62 vCPU-minutes and 9 s of an H100."]}}